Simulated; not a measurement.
{"formula": "WO2Cl2", "space_group": "Pmc2_1", "property": "band gap", "method": {"name": "HSE06, without phonons or spin–orbit coupling, but for the values that name the coupling", "program": "dft", "known_error": "In our tests on 25 oxides of early transition metals to which it gave 2 to 4 eV, HSE06 missed the measured gap, mostly an edge of absorption, by 0.4 eV on average, and was usually too wide."}, "notes": ["The change that spin–orbit coupling makes to the gap is from HSE06 made self-consistent with it.", "Coordinates of k are in the reciprocal axes of the conventional cell."], "caution": "The crystal's structure or ground state is in some doubt; see the notes after the results.", "structure": {"cell": {"a": 7.978, "b": 3.865, "c": 7.623}, "sites": [["W", "2a", 0, 0.0554, 0], ["O", "2a", 0, 0.0071, 0.2308], ["O", "2a", 0, 0.4925, 0.483], ["Cl", "4c", 0.2838, 0.0165, 0.4664]], "relaxed_in": "r²SCAN+rVV10", "starting_structure": "a calculated one from the Materials Project"}, "values": {"band_gap_eV": 3.22, "gap_type": "indirect", "valence_top_at": "zone-boundary point k = (0.5, 0.5, 0)", "conduction_bottom_at": "Γ", "least_direct_gap_eV": 3.27, "least_direct_gap_at": "zone-boundary point k = (0.5, 0, 0)", "band_gap_with_spin_orbit_eV": 3.15, "least_direct_gap_with_spin_orbit_eV": 3.19}, "measured": ["Measured on WO2Cl2 (Cc): band gap 2.8 eV (UV-vis diffuse reflectance)."], "ground_state": {"method": "r²SCAN+rVV10", "program": "dft", "energy_above_hull_meV_per_atom": 17, "band_gap_eV": 2.48, "band_gap_with_spin_orbit_eV": 2.41, "magnetic_order": "none"}, "notes_on_the_results": {"notes": ["The remaining notes are on the crystal's structure and ground state.", "The crystal lies 17 meV per atom above another structure of this formula, one from our own calculations in space group Cc."]}, "run_times": {"this_property": ["HSE06 single point with band energies, 2 runs (10 atoms): 17 s (45 k-points, bands at 2 k-points) and 20 s (54 k-points, bands at 7 k-points) on 16 vCPUs (AMD EPYC).", "HSE06+SOC single point with band energies (10 atoms, 45 k-points, bands at 2 k-points): 2.7 min on 16 vCPUs (AMD EPYC).", "Together these used 53 vCPU-minutes."]}}